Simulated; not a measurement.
{"material": "amorphous SiO₂/largely crystalline HfO₂ with an oxide layer of 50% Be and 50% P, at 3.6×10¹⁴ cations/cm²", "family": "thinner and thicker dipole layers between amorphous silica and largely crystalline hafnia", "design": {"dopant": "P", "codopant": "Be", "share": 50, "cations": 4}, "added_cations_1e14_per_cm2": {"Be": 1.81, "P": 1.81}, "method": "Learned potentials made this structure. NEP89 quenched the two films, and PET-MAD relaxed them, and then, with every mass set to 25 u, melted the middle of the stack at 5000 K, held it at 3200 K for 4.5 ps, cooled it to 1400 K in 9 ps and then to 100 K, and relaxed it. r²SCAN at 500 eV (PAW, Γ point, dipole correction) then relaxed it for up to 12 steps, towards 0.12 eV/Å. Atoms tagged 0 stayed where the potentials put them, and those tagged 2 moved as one body. The undoped stacks' and crystalline oxides' values were calculated beforehand in the DFT code, with the same PAW files. A threshold shift is the vacuum step of a blank, which is the same stack with a layer of HfO₂, less this stack's. In trials with P alone, at eight cations a cell, no chain of bonds joined the silica to the hafnia in 3 of 16 cells. The shift of such a cell is that of two separate faces with the oxide between them, and not of a bonded gate stack. The blank's layer has as many cations as this one. What HSE06 adds to the blank is taken from a blank with eight. No cell was tested for whether bonds still join the silica to the hafnia.", "check_against_measurements": "At this dose the method failed its check. With La, Al and Y, mean shifts from the blank were 0.165 V off, where predicting no shift gives 0.166, though the three came out in the measured order. From the stack with no layer, which wasn't the check's zero, they were 0.05 V off. The measured values were interpolated or scaled from other doses, and the other elements and quantities are unchecked at this one. No measured shift was compared for Be. No measured shift was compared for P.", "limits": "There is no silicon channel, gate metal or fixed charge, and the layer was put at the interface by hand. The potentials have no explicit long-range electrostatics. PET-MAD's energies favour large dipoles more than r²SCAN's do, so it probably exaggerates differences between layers. The slab's free faces can set its gap. The melt's height is fixed by an assumed volume for each oxide, which the added thickness mostly repeats.", "note": "This is one small glass. Its step scatters from glass to glass by 0.6 to 1.2 V, depending on the layer, so only the mean of many is a prediction. A state's shares are as the DFT code divides it among the atoms, and another division would give other shares.", "zero_of_the_shifts": "The blank only adds HfO₂ to HfO₂, which should shift nothing, yet its vacuum step lies 0.21 ± 0.05 V from that of the stack with no layer, for an unknown cause. So the zero of these shifts is unsure by about that much, and those from the blank were mostly more negative than the measured ones. This layer's mean shift is negative from the blank and positive from the stack with no layer, so the calculation doesn't show which way it moves a threshold.", "threshold_shift_of_all_cells_V": {"mean": -0.17, "standard_error": 0.089, "cells": 127, "mean_from_the_stack_with_no_layer": 0.041}, "r2SCAN": {"vacuum_step_hafnia_less_silica_eV": -2.455, "slab_gap_eV": 3.448, "highest_filled_state_shares": {"O": 0.94, "Si": 0.04, "Hf": 0.01, "P": 0.0, "Be": 0.02}, "lowest_empty_state_shares": {"O": 0.41, "Si": 0.0, "Hf": 0.59, "P": 0.0, "Be": 0.0}, "threshold_shift_V": 1.941, "largest_force_left_eV_per_angstrom": 0.058, "dopants": {"Be": {"effective_coordination_number": 2.81, "oxygen_bond_angstrom": 1.541, "share_of_its_oxygens_on_Si": 0.6, "share_of_its_oxygens_on_Hf": 0.4}, "P": {"effective_coordination_number": 3.94, "oxygen_bond_angstrom": 1.543, "share_of_its_oxygens_on_Si": 0.25, "share_of_its_oxygens_on_Hf": 0.75}}, "Si_O_Si_bridges": 45, "oxygens_on_one_Si": 6, "O_O_bonds": 0}, "structure_from_the_learned_potentials": {"cell_angstrom": [10.5, 10.5, 28.0], "elements": "O O O Si O O Si O O Si Si Si O O Si Si O Si O Si O Si Si Si O O Si O Si O O O Si Si O O Si O O Si O O Si O O O O O O O O O O Si O Si Si O O Si O O O O O O O O Si O O O O Hf Hf O O O O O O O O Hf Hf O O Hf O O O Hf O O O O Hf Hf O O O O Hf O Hf O O O Hf O Hf Hf O O O O O Hf Hf Hf O O O Hf Hf O O Hf O Hf O O O Hf O Hf O O O O Hf O Hf O P O O O Be O O Be O O P", "tags": "01101111001111000100001000001101110101111011110100001100111001111000101021211221222121121211111111222211122221221211122112212211122222112112221111111111111", "positions_angstrom": [[9.99, 1.163, 5.579], [6.148, 1.761, 10.748], [4.335, 8.473, 13.64], [6.334, 0.602, 7.368], [0.016, 8.572, 9.503], [7.793, 5.857, 12.828], [8.532, 4.444, 12.986], [1.336, 9.402, 11.739], [8.33, 4.993, 8.071], [7.31, 4.896, 9.335], [10.372, 1.43, 9.467], [4.072, 8.772, 9.845], [7.144, 10.04, 11.382], [10.248, 2.752, 10.342], [10.016, 8.405, 7.959], [2.273, 7.023, 7.189], [2.165, 5.665, 6.29], [7.598, 6.989, 11.649], [5.89, 4.426, 8.655], [10.462, 2.546, 6.368], [2.137, 4.033, 8.36], [7.879, 7.685, 6.145], [4.14, 4.523, 12.116], [8.198, 4.75, 6.454], [9.816, 9.944, 7.458], [5.176, 10.099, 6.816], [4.969, 8.501, 7.038], [7.59, 0.715, 6.35], [6.779, 3.064, 11.393], [7.381, 6.263, 10.198], [8.616, 7.689, 7.583], [5.65, 4.125, 11.745], [0.406, 3.866, 11.269], [8.721, 9.805, 11.58], [2.608, 6.528, 8.714], [7.768, 3.693, 10.283], [9.007, 10.452, 6.133], [3.583, 3.402, 13.146], [3.474, 4.704, 10.635], [6.279, 0.237, 10.24], [1.281, 3.079, 12.334], [3.49, 7.952, 6.594], [4.671, 7.463, 12.481], [8.757, 8.146, 11.566], [9.366, 0.363, 10.47], [2.561, 0.877, 13.102], [8.546, 9.016, 5.382], [9.812, 4.664, 12.106], [6.987, 0.029, 8.733], [0.841, 7.789, 7.238], [8.214, 6.169, 5.611], [1.482, 3.083, 6.007], [3.932, 7.75, 11.069], [2.288, 2.4, 13.407], [6.249, 7.796, 6.3], [5.566, 3.624, 7.256], [2.367, 5.134, 9.535], [6.23, 7.639, 12.128], [1.184, 0.535, 9.559], [2.477, 4.132, 6.775], [10.492, 2.224, 7.95], [7.716, 3.061, 12.738], [4.782, 10.168, 10.267], [2.589, 9.058, 9.336], [4.214, 5.946, 12.884], [5.664, 2.043, 7.568], [4.088, 3.887, 6.628], [4.992, 8.235, 8.627], [1.251, 9.496, 10.146], [6.736, 4.058, 6.207], [1.015, 5.091, 10.407], [9.41, 3.754, 6.024], [3.545, 0.483, 20.605], [8.903, 0.331, 18.454], [2.133, 5.74, 21.09], [2.291, 4.125, 17.041], [4.953, 9.314, 18.53], [8.754, 2.241, 22.569], [8.755, 9.237, 22.57], [2.412, 5.784, 18.974], [1.018, 0.49, 20.804], [6.269, 3.991, 20.805], [0.696, 9.241, 22.616], [6.477, 5.531, 17.242], [10.049, 0.489, 22.196], [8.444, 5.982, 16.242], [2.066, 9.213, 14.572], [2.134, 9.24, 21.09], [7.388, 0.506, 17.21], [8.754, 5.741, 22.572], [10.084, 2.056, 18.134], [8.969, 3.819, 18.499], [7.57, 3.734, 17.077], [7.732, 9.233, 19.079], [7.561, 5.609, 18.92], [4.87, 0.725, 16.79], [3.62, 7.774, 18.324], [6.196, 2.182, 17.491], [8.797, 7.484, 20.612], [3.504, 9.238, 22.563], [8.797, 0.485, 20.613], [0.695, 2.241, 22.617], [0.857, 9.274, 16.127], [9.909, 9.074, 17.828], [1.166, 5.792, 17.371], [6.27, 0.492, 20.804], [3.544, 3.987, 20.606], [1.016, 3.99, 20.802], [4.797, 7.49, 22.191], [10.054, 5.901, 18.516], [7.385, 9.241, 21.097], [2.132, 2.241, 21.089], [2.437, 9.305, 19.005], [5.943, 2.24, 22.618], [1.653, 2.536, 14.926], [4.794, 6.007, 18.265], [7.677, 2.228, 19.038], [4.796, 0.489, 22.19], [10.049, 3.989, 22.196], [1.242, 2.34, 16.831], [4.266, 8.408, 16.271], [1.019, 7.489, 20.803], [6.27, 7.491, 20.806], [3.742, 4.054, 18.476], [4.797, 3.99, 22.19], [5.944, 5.739, 22.618], [6.913, 7.603, 17.247], [6.013, 9.408, 16.717], [1.859, 7.624, 17.036], [7.384, 2.241, 21.096], [3.502, 2.238, 22.56], [3.504, 5.741, 22.561], [0.697, 5.739, 22.616], [10.049, 7.489, 22.195], [2.364, 2.279, 18.757], [8.65, 7.54, 18.433], [3.546, 7.486, 20.605], [4.852, 2.247, 18.91], [1.879, 0.419, 16.966], [8.794, 3.988, 20.613], [7.384, 5.741, 21.098], [5.944, 9.242, 22.617], [3.545, 0.487, 18.438], [0.306, 5.979, 15.398], [8.955, 9.765, 14.688], [5.138, 3.918, 16.947], [9.074, 10.216, 13.177], [9.789, 0.271, 15.578], [3.52, 8.647, 14.861], [9.021, 4.247, 14.544], [10.161, 4.1, 16.713], [2.002, 9.971, 13.031], [7.487, 9.58, 15.078], [9.798, 8.497, 14.938], [9.569, 5.142, 15.646]]}, "structure_after_r2SCAN": {"cell_angstrom": [10.5, 10.5, 28.0], "elements": "O O O Si O O Si O O Si Si Si O O Si Si O Si O Si O Si Si Si O O Si O Si O O O Si Si O O Si O O Si O O Si O O O O O O O O O O Si O Si Si O O Si O O O O O O O O Si O O O O Hf Hf O O O O O O O O Hf Hf O O Hf O O O Hf O O O O Hf Hf O O O O Hf O Hf O O O Hf O Hf Hf O O O O O Hf Hf Hf O O O Hf Hf O O Hf O Hf O O O Hf O Hf O O O O Hf O Hf O P O O O Be O O Be O O P", "tags": "01101111001111000100001000001101110101111011110100001100111001111000101021211221222121121211111111222211122221221211122112212211122222112112221111111111111", "positions_angstrom": [[9.99, 1.163, 5.579], [6.02, 1.79, 10.749], [4.359, 8.566, 13.533], [6.334, 0.602, 7.368], [0.016, 8.589, 9.497], [7.677, 6.037, 12.849], [8.418, 4.607, 12.843], [1.35, 9.463, 11.651], [8.33, 4.993, 8.071], [7.31, 4.896, 9.335], [10.425, 1.476, 9.448], [4.044, 8.778, 9.806], [7.168, 10.184, 11.381], [10.425, 2.738, 10.425], [10.016, 8.405, 7.959], [2.273, 7.023, 7.189], [2.165, 5.665, 6.29], [7.564, 7.102, 11.58], [5.89, 4.426, 8.655], [10.462, 2.546, 6.368], [2.137, 4.033, 8.36], [7.879, 7.685, 6.145], [4.145, 4.634, 12.038], [8.198, 4.75, 6.454], [9.816, 9.944, 7.458], [5.176, 10.099, 6.816], [4.969, 8.501, 7.038], [7.59, 0.715, 6.35], [6.705, 3.099, 11.322], [7.413, 6.257, 10.194], [8.616, 7.689, 7.583], [5.623, 4.246, 11.547], [0.287, 4.101, 11.154], [8.743, 9.916, 11.466], [2.608, 6.528, 8.714], [7.743, 3.607, 10.197], [9.007, 10.452, 6.133], [3.623, 3.482, 13.041], [3.336, 4.79, 10.654], [6.244, 0.272, 10.225], [1.197, 3.771, 12.417], [3.49, 7.952, 6.594], [4.648, 7.545, 12.38], [8.733, 8.253, 11.518], [9.359, 0.431, 10.324], [2.168, 1.264, 12.718], [8.546, 9.016, 5.382], [9.489, 4.834, 11.716], [6.987, 0.029, 8.733], [0.841, 7.789, 7.238], [8.214, 6.169, 5.611], [1.482, 3.083, 6.007], [3.814, 7.756, 11.017], [2.163, 2.752, 13.227], [6.249, 7.796, 6.3], [5.566, 3.624, 7.256], [2.295, 5.168, 9.497], [6.17, 7.781, 11.908], [1.218, 0.558, 9.49], [2.477, 4.132, 6.775], [10.492, 2.224, 7.95], [7.586, 3.213, 12.72], [4.771, 10.145, 10.291], [2.592, 9.086, 9.235], [4.301, 6.022, 12.857], [5.664, 2.043, 7.568], [4.088, 3.887, 6.628], [4.992, 8.235, 8.627], [1.266, 9.526, 10.059], [6.736, 4.058, 6.207], [0.858, 5.258, 10.202], [9.41, 3.754, 6.024], [3.566, 1.063, 20.232], [8.938, 0.903, 18.082], [2.154, 6.319, 20.717], [2.353, 4.668, 16.707], [4.998, 9.861, 18.314], [8.774, 2.821, 22.197], [8.776, 9.817, 22.198], [2.456, 6.36, 18.606], [1.038, 1.07, 20.432], [6.29, 4.571, 20.432], [0.717, 9.82, 22.244], [6.538, 6.078, 16.797], [10.07, 1.069, 21.824], [8.498, 6.407, 15.75], [2.174, 9.713, 14.367], [2.155, 9.819, 20.718], [7.444, 1.116, 16.82], [8.775, 6.321, 22.2], [10.095, 2.604, 17.875], [8.952, 4.393, 18.148], [7.604, 4.277, 16.697], [7.682, 9.818, 18.651], [7.604, 6.148, 18.527], [4.917, 1.233, 16.494], [3.67, 8.304, 18.002], [6.202, 2.752, 17.099], [8.818, 8.064, 20.24], [3.524, 9.817, 22.19], [8.818, 1.065, 20.241], [0.716, 2.82, 22.245], [0.974, 9.822, 15.919], [9.982, 9.649, 17.618], [1.207, 6.326, 16.985], [6.29, 1.072, 20.432], [3.565, 4.567, 20.234], [1.037, 4.569, 20.429], [4.818, 8.069, 21.819], [10.104, 6.515, 18.135], [7.406, 9.821, 20.725], [2.153, 2.821, 20.717], [2.46, 9.841, 18.642], [5.964, 2.82, 22.246], [1.637, 2.872, 14.764], [4.87, 6.549, 17.904], [7.664, 2.811, 18.672], [4.817, 1.069, 21.818], [10.07, 4.569, 21.823], [1.269, 2.89, 16.646], [4.346, 8.981, 16.076], [1.04, 8.069, 20.431], [6.291, 8.071, 20.434], [3.812, 4.654, 18.108], [4.818, 4.569, 21.818], [5.965, 6.319, 22.246], [7.017, 8.095, 16.894], [6.138, 9.952, 16.573], [1.924, 8.137, 16.684], [7.405, 2.821, 20.724], [3.523, 2.818, 22.188], [3.525, 6.321, 22.189], [0.718, 6.318, 22.244], [10.07, 8.069, 21.823], [2.399, 2.847, 18.475], [8.714, 8.104, 18.096], [3.567, 8.065, 20.233], [4.88, 2.839, 18.535], [1.936, 0.975, 16.734], [8.815, 4.568, 20.241], [7.405, 6.32, 20.726], [5.964, 9.822, 22.245], [3.597, 1.031, 18.1], [0.396, 6.363, 14.979], [9.037, 10.137, 14.516], [5.168, 4.483, 16.552], [9.203, 10.448, 12.99], [9.818, 0.728, 15.344], [3.589, 9.071, 14.668], [9.214, 4.477, 14.273], [10.23, 4.622, 16.452], [1.911, 10.285, 12.815], [7.572, 9.96, 14.879], [9.904, 8.908, 14.869], [9.656, 5.551, 15.266]]}, "run_times": ["melt and quench of 2 cells with the learned potential PET-MAD, 64 runs (155 atoms): 3,953 to 5,178 s each on 4 vCPUs (AMD EPYC).", "r²SCAN relaxation, 128 runs (155 atoms): 99 to 904 s each on 16 vCPUs (AMD EPYC, Intel Xeon).", "HSE06 single point, 3 runs (155 atoms): 358 to 512 s each on 16 vCPUs (AMD EPYC)."]}